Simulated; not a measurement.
{"title": "On β-ZrF₄(100), one Zr atom takes 3 I in exchange for the surface's halide", "sort": "ligand exchange", "process": "A model of a step in thermal atomic layer etching. Materials and reagents are varied systematically, so this pair needn't be a known or workable etch.", "surface": "β-ZrF₄(100). The reacting atom is one of the top Zr atoms, chosen for its low coordination. It starts with 6 F as neighbours, of which 1 F is terminal.", "notation": "Each energy is that of its equation's right side less the left, so it's negative where energy is released. What isn't in square brackets is a gas.", "series": [{"series": "On fluorides and fluorinated surfaces, a metal atom takes 3 I in exchange for the surface's halide", "what_changes": "the surface", "here": "β-ZrF₄(100)"}, {"series": "On surfaces of ZrF₄, a metal atom takes 3 I in exchange for the surface's halide", "what_changes": "the face or the site", "here": "β-ZrF₄(100)"}, {"series": "On β-ZrF₄(100), one Zr atom takes 3 of an anionic ligand in exchange for the surface's halide", "what_changes": "the ligand", "here": "I"}, {"series": "On β-ZrF₄(100), one Zr atom takes one I after another", "what_changes": "their number", "here": 3}], "method": {"slab": "The slab was cut from the crystal, at r²SCAN+rVV10's lattice, as a stoichiometric and nonpolar one whose ending the learned potential PET-MAD chose. Both its sides were relaxed in r²SCAN+rVV10 before its lowest atoms were held. For this record DFT relaxed all but the 54 held atoms of the slab's 160 (Zr₃₂F₁₂₈), in a periodic cell of 12.59 by 12.59 Å at 75° (1.54 nm²) that is 32.5 Å high.", "dft": "Plane-wave PAW DFT in our DFT code, with a cutoff of 570 eV (around which the plane waves fade out), the Γ point alone, Gaussian smearing of 0.02 eV and a dipole correction. Each gas is one molecule in a box, at the same cutoff. Structures were converged on r²SCAN+rVV10's own forces, to 0.03 eV/Å unless a doubt says otherwise, by our optimiser, in which a learned potential only chooses the next point. Each energy is then a single point with a search for lower electronic states, magnetic ones included. The values in HSE06-D3(BJ), rev-vdW-DF2, RPBE and ωB97M-V are such single points on r²SCAN+rVV10's structures, and not those methods' own minima or saddles. RPBE has no dispersion term, so can put a state that dispersion binds, as it does a large adsorbed molecule, far too high.", "search": "Each changed surface was searched with the potential PET-MAD-S 1.6, learned from r²SCAN without spin, with D3(BJ) added, in 432 to 480 relaxations from random starts, short hot dynamics, ligands placed anew and hops of anions. Only forms in which every ligand is whole and bonded to the reacting atom, and no other metal atom has moved by over 1.6 Å, were counted. Those counts include a deeper search, from new starts and with more moves of anions, for the surface with 2 I on its Zr atom and 2 F fewer, the surface with 3 I on its Zr atom and 3 F fewer and the surface without its Zr atom and 4 F. For the surface with 3 I on its Zr atom and 3 F fewer, DFT also relaxed a form that was found from another start, or on the matching slab of Hf. The vacancy was also searched without the limit on moves, which gained 0.1 eV at most. Molecules' shapes and spins were searched with the learned potential OrbMol-v2. DFT relaxed the lowest one or few of each, and its own lowest is given. A lower form may exist.", "crystal": "The bulk crystal is ZrF₄ in the space group C2/c, relaxed in r²SCAN+rVV10, with a 3×3×4 mesh of k-points."}, "known_errors": ["This sort missed our check against the temperatures at which chlorosilanes and TiCl₄ begin to etch fluoride powders, which tests only an order. Over 17 cases, the energy of an atom's whole removal from one flat face in r²SCAN+rVV10 put 28 of 38 like pairs (74%) in the measured order, where the mark was 75% and chance gives 50%. Those cases rest on seven slabs, and no other ligand or sort of surface was tested.", "A search with twice the effort and another seed led DFT to a form of one of the changed surfaces over 0.1 eV lower in 11 of 46 repeated cases (by up to 1.33 eV). Those repeats were made without any deeper search. On halides, slabs with 1.5 to 2.1 times the atoms changed 12 cases' energies by 0.076 eV on average (2.1% of their mean size), and by at most 0.22. VASP, on the same structures and where it found the same total moments, changed 26 cases' energies by 0.035 eV on average (1.3% of their mean size), and by at most 0.18. A finer k-mesh changed 24 cases' energies by 0.007 eV on average (0.2% of their mean size), and by at most 0.08.", "With two or more ligands on the atom, one search alone can miss a far lower form. ", "Molecules and crystals passed our check of the changes between like cases, against measured or tabulated enthalpies, which include the vibrations that these energies lack. r²SCAN+rVV10's mean errors, with their shares of the enthalpies' mean size, were 0.17 eV (5%) for 19 sublimations of halides, 0.10 eV (9%) for 13 gaseous dimers and adducts, 0.31 eV (33%) for 9 gas reactions that each exchange two to four F for Cl (half of it from InF₃ alone) and 0.33 eV (35%) for 4 reactions that form gaseous acetylacetonates. In the first two groups its values mostly lie above the enthalpies. On r²SCAN+rVV10's structures the four shares were 4, 8, 50 and 52% in HSE06-D3(BJ); 11, 10, 39 and 46% in rev-vdW-DF2; 43, 42, 41 and 53% in RPBE; 4, 5, 35 and 24% in ωB97M-V.", "Energies are electronic ones, extrapolated to no smearing, with no zero-point, thermal or entropy terms and no spin–orbit coupling. They hold for this slab and coverage, and the slab's size wasn't varied for this case.", "These are differences between minima. No barrier was calculated, nor any decomposition of the ligands, and each gas is the one written molecule, though some would condense or form larger ones."], "values": [{"quantity": "energy to take up the last ligand from its acid", "definition": "[the surface with 2 I on its Zr atom and 2 F fewer] + HI → [the surface with 3 I on its Zr atom and 3 F fewer] + HF", "eV": {"r²SCAN+rVV10": 0.96, "HSE06-D3(BJ)": 0.68, "rev-vdW-DF2": 0.95, "RPBE": 1.18, "ωB97M-V": 0.93}, "agreement": "The 4 methods with dispersion agree on the sign, and span 0.28 eV, or 29% of r²SCAN+rVV10's value. RPBE, without dispersion, has the same sign as r²SCAN+rVV10."}, {"quantity": "energy for the atom to leave with its ligands", "definition": "[the surface with 3 I on its Zr atom and 3 F fewer] → [the surface without its Zr atom and 4 F] + ZrFI₃", "eV": {"r²SCAN+rVV10": 2.61, "HSE06-D3(BJ)": 2.57, "rev-vdW-DF2": 1.71, "RPBE": -1.08, "ωB97M-V": 2.82}, "agreement": "The 4 methods with dispersion agree on the sign, and span 1.11 eV, or 43% of r²SCAN+rVV10's value. RPBE, without dispersion, has the opposite sign to r²SCAN+rVV10."}, {"quantity": "energy for the atom to leave as its plain halide", "definition": "[the starting surface] → [the surface without its Zr atom and 4 F] + ZrF₄", "eV": {"r²SCAN+rVV10": 3.45, "HSE06-D3(BJ)": 3.1, "rev-vdW-DF2": 2.56, "RPBE": 0.65, "ωB97M-V": 3.49}, "agreement": "The 4 methods with dispersion agree on the sign, and span 0.93 eV, or 27% of r²SCAN+rVV10's value. RPBE, without dispersion, has the same sign as r²SCAN+rVV10."}, {"quantity": "energy of the whole removal from this site", "definition": "[the starting surface] + 3 HI → [the surface without its Zr atom and 4 F] + ZrFI₃ + 3 HF", "eV": {"r²SCAN+rVV10": 4.33, "HSE06-D3(BJ)": 3.71, "rev-vdW-DF2": 3.6, "RPBE": 1.72, "ωB97M-V": 4.55}, "agreement": "The 4 methods with dispersion agree on the sign, and span 0.95 eV, or 22% of r²SCAN+rVV10's value. RPBE, without dispersion, has the same sign as r²SCAN+rVV10."}, {"quantity": "energy of the whole removal from the bulk crystal", "definition": "[one Zr atom's share of the bulk crystal] + 3 HI → ZrFI₃ + 3 HF", "eV": {"r²SCAN+rVV10": 3.48, "HSE06-D3(BJ)": 2.9, "rev-vdW-DF2": 2.93, "RPBE": 1.44, "ωB97M-V": 3.68}, "agreement": "The 4 methods with dispersion agree on the sign, and span 0.78 eV, or 22% of r²SCAN+rVV10's value. RPBE, without dispersion, has the same sign as r²SCAN+rVV10."}, {"quantity": "energy to take up the last ligand from another reagent", "definition": "[the surface with 2 I on its Zr atom and 2 F fewer] + SiI₄ → [the surface with 3 I on its Zr atom and 3 F fewer] + SiFI₃", "eV": {"r²SCAN+rVV10": 0.39, "HSE06-D3(BJ)": 0.3, "rev-vdW-DF2": 0.45, "RPBE": 0.7, "ωB97M-V": 0.36}, "agreement": "The 4 methods with dispersion agree on the sign, and span 0.15 eV, or 38% of r²SCAN+rVV10's value. RPBE, without dispersion, has the same sign as r²SCAN+rVV10."}, {"quantity": "energy of the whole removal from this site by that reagent", "definition": "[the starting surface] + 3 SiI₄ → [the surface without its Zr atom and 4 F] + ZrFI₃ + 3 SiFI₃", "eV": {"r²SCAN+rVV10": 2.62, "HSE06-D3(BJ)": 2.59, "rev-vdW-DF2": 2.1, "RPBE": 0.27, "ωB97M-V": 2.82}, "agreement": "The 4 methods with dispersion agree on the sign, and span 0.72 eV, or 27% of r²SCAN+rVV10's value. RPBE, without dispersion, has the same sign as r²SCAN+rVV10."}], "notes": ["In the search for the surface with 2 I on its Zr atom and 2 F fewer, the learned potential met a form 0.50 eV below its own lowest, in which a ligand broke up or bonded to another atom than a metal's, and which DFT didn't calculate. That potential is unreliable where electrons pass to such a metal: it put a hydride on ZrF₄ 2.2 eV lower with its H moved to an F, which in r²SCAN+rVV10 is 2.7 eV higher.", "With 2 I, a form with a ligand on a neighbouring atom may lie lower.", "In the search for the surface with 3 I on its Zr atom and 3 F fewer, the learned potential met a form 1.07 eV below the given one, in which a ligand broke up or bonded to another atom than a metal's, and which DFT didn't calculate. That potential is unreliable where electrons pass to such a metal: it put a hydride on ZrF₄ 2.2 eV lower with its H moved to an F, which in r²SCAN+rVV10 is 2.7 eV higher.", "With 3 I, a form with a ligand on a neighbouring atom may lie lower.", "With 3 I, a ligand is mainly bonded to a neighbouring Zr atom."], "states": {"about": "All of these are r²SCAN+rVV10's, unless a key names another method. An atom's number is its place in the cell, and a bonded neighbour is any atom within about 1.3 times the sum of the covalent radii. A slab's gap and edges are those of the whole thin slab at its k-points, surface states and underside included, so they aren't the material's own. Where a molecule has no bound empty level, its LUMO is a state of its box. The dipole is the whole cell's, and is positive where its positive end is on top. Numbers differ from state to state. Positions are those of the reacting atom, its ligands and their bonded neighbours, or of the atoms around a vacancy, with the vacuum along +z.", "each": [{"state": "the starting surface", "formula": "Zr₃₂F₁₂₈", "bonded_neighbours_Å": {"Zr25": "F143 1.87, F133 2.02, F110 2.03, F119 2.04, F124 2.05, F116 2.12"}, "bonds_that_tie_it_to_the_surface_Å": {"Zr25": [2.02, 2.03, 2.04, 2.05, 2.12]}, "bader_charges_e": {"Zr25": 2.88}, "gap_eV": {"r²SCAN+rVV10": 5.56, "HSE06-D3(BJ)": 7.06}, "band_edges_from_the_vacuum_eV": {"r²SCAN+rVV10": {"highest_filled": -10.82, "lowest_empty": -5.26}, "HSE06-D3(BJ)": {"highest_filled": -11.98, "lowest_empty": -4.92}}, "dipole_e_Å": 0.01, "positions_Å": "Zr25 15.18 11.83 17.91; F110 17.09 11.22 18.23; F116 15.98 12.85 16.23; F119 13.26 11.81 17.20; F124 15.23 10.32 16.52; F133 14.82 13.74 18.44; F143 14.66 11.03 19.52"}, {"state": "the surface with 2 I on its Zr atom and 2 F fewer", "formula": "Zr₃₂I₂F₁₂₆", "other_starts_relaxed_by_dft_lie_higher_by_eV": [0.31, 0.31], "bonded_neighbours_Å": {"Zr25": "F110 2.08, F119 2.08, F116 2.11, F124 2.12, F132 2.14, I160 2.70, I159 3.11"}, "bonds_that_tie_it_to_the_surface_Å": {"Zr25": [2.08, 2.08, 2.11, 2.12, 2.14]}, "ligands'_bonds_to_metal_atoms_Å": ["I: I159–Zr24 3.06, I159–Zr25 3.11", "I: I160–Zr25 2.70"], "rise_from_its_starting_place_Å": 0.0, "bader_charges_e": {"Zr25": 2.63, "I159": -0.53, "I160": -0.44, "sum over the ligands": -0.97}, "gap_eV": {"r²SCAN+rVV10": 2.41, "HSE06-D3(BJ)": 3.2}, "dipole_e_Å": 0.13}, {"state": "the surface with 3 I on its Zr atom and 3 F fewer", "formula": "Zr₃₂I₃F₁₂₅", "other_starts_relaxed_by_dft_lie_higher_by_eV": [0.38], "bonded_neighbours_Å": {"Zr25": "F118 2.08, F123 2.11, F110 2.16, F140 2.18, I158 2.73, I160 2.81, I159 3.25"}, "bonds_that_tie_it_to_the_surface_Å": {"Zr25": [2.08, 2.11, 2.16, 2.18]}, "ligands'_bonds_to_metal_atoms_Å": ["I: I158–Zr25 2.73", "I: I159–Zr24 2.82, I159–Zr25 3.25", "I: I160–Zr25 2.81"], "rise_from_its_starting_place_Å": 0.13, "bader_charges_e": {"Zr25": 2.49, "I158": -0.45, "I159": -0.53, "I160": -0.49, "sum over the ligands": -1.48}, "gap_eV": {"r²SCAN+rVV10": 2.2, "HSE06-D3(BJ)": 2.98}, "band_edges_from_the_vacuum_eV": {"r²SCAN+rVV10": {"highest_filled": -7.28, "lowest_empty": -5.09}, "HSE06-D3(BJ)": {"highest_filled": -7.71, "lowest_empty": -4.73}}, "dipole_e_Å": 0.16, "positions_Å": "Zr24 13.94 15.92 17.92; Zr25 15.17 11.75 18.04; F110 16.98 10.60 18.29; F118 13.30 11.72 17.12; F123 15.31 10.37 16.44; F140 15.90 12.85 16.30; I158 14.32 9.95 19.91; I159 13.03 13.74 19.46; I160 16.84 13.56 19.38"}, {"state": "HI", "formula": "HI", "bonded_neighbours_Å": {"H1": "I2 1.61"}, "bader_charges_e": {"H1": -0.06, "I2": 0.06}}, {"state": "HF", "formula": "HF", "bonded_neighbours_Å": {"H1": "F2 0.92"}, "bader_charges_e": {"H1": 0.72, "F2": -0.72}}, {"state": "the surface without its Zr atom and 4 F", "formula": "Zr₃₁F₁₂₄", "other_starts_relaxed_by_dft_lie_higher_by_eV": [0.0, 0.06, 0.11, 0.2], "bonded_neighbours_Å": {"F121": "Zr27 1.91", "F129": "Zr24 1.89", "F109": "Zr21 1.89", "Zr24": "F139 1.89, F129 1.89, F114 2.02, F115 2.12, F140 2.15, F120 2.17", "Zr21": "F109 1.89, F137 1.89, F138 2.05, F110 2.08, F112 2.13, F124 2.15", "Zr23": "F144 1.86, F111 2.04, F113 2.07, F116 2.07, F132 2.08, F123 2.09", "Zr26": "F89 2.03, F69 2.04, F120 2.05, F91 2.05, F67 2.09, F131 2.10, F128 2.11", "F116": "Zr23 2.07, Zr7 2.21"}, "gap_eV": {"r²SCAN+rVV10": 5.34, "HSE06-D3(BJ)": 6.87}, "dipole_e_Å": -0.05, "positions_Å": "Zr21 18.72 9.60 18.00; Zr23 11.12 11.19 16.97; Zr24 13.94 15.61 17.89; Zr26 16.74 14.57 15.05; F109 17.22 10.01 19.06; F116 12.07 10.85 15.17; F121 15.20 10.43 16.27; F129 13.27 13.93 18.42"}, {"state": "ZrFI₃", "formula": "ZrI₃F", "bonded_neighbours_Å": {"Zr1": "F2 1.87, I3 2.70, I5 2.70, I4 2.70"}, "bader_charges_e": {"Zr1": 2.18, "F2": -0.66, "I3": -0.51, "I4": -0.51, "I5": -0.51}, "homo_lumo_gap_eV": {"r²SCAN+rVV10": 3.68, "HSE06-D3(BJ)": 4.3}, "positions_Å": "Zr1 8.28 7.87 7.95; F2 8.00 6.22 8.78; I3 8.28 9.80 9.84; I4 6.31 8.31 6.17; I5 10.67 7.82 6.69"}, {"state": "ZrF₄", "formula": "ZrF₄", "bonded_neighbours_Å": {"Zr1": "F5 1.90, F3 1.90, F2 1.90, F4 1.90"}, "bader_charges_e": {"Zr1": 2.75, "F5": -0.69}}, {"state": "SiI₄", "formula": "SiI₄", "bonded_neighbours_Å": {"Si1": "I5 2.44, I3 2.44, I2 2.44, I4 2.44"}, "bader_charges_e": {"Si1": 2.04, "I5": -0.51}}, {"state": "SiFI₃", "formula": "SiI₃F", "bonded_neighbours_Å": {"Si1": "F2 1.58, I5 2.42, I3 2.42, I4 2.42"}, "bader_charges_e": {"Si1": 2.5, "F2": -0.87, "I5": -0.54}}]}, "run_times": ["r²SCAN+rVV10 relaxation in our DFT code, with the learned potential PET-MAD choosing the steps, 16 runs (155 to 160 atoms): 52 to 301 s each on 16 vCPUs (AMD EPYC, Intel Xeon).", "r²SCAN+rVV10 single point in our DFT code, with a search for lower electronic states, 16 runs (155 to 160 atoms): 105 to 271 s each on 16 vCPUs (AMD EPYC, Intel Xeon).", "search for low forms with the learned potential PET-MAD and D3(BJ), 7 runs (155 to 160 atoms): 1,216 to 3,609 s each on 16 vCPUs (AMD EPYC, Intel Xeon).", "search for low forms with the learned potential PET-MAD and D3(BJ), 3 runs (155 to 160 atoms): 2,904 to 3,748 s each on 32 vCPUs (AMD EPYC).", "rev-vdW-DF2 single point in our DFT code, with a search for lower electronic states, 5 runs (155 to 160 atoms): 51 to 162 s each on 16 vCPUs (AMD EPYC, Intel Xeon).", "RPBE single point in our DFT code, with a search for lower electronic states, 5 runs (155 to 160 atoms): 42 to 115 s each on 16 vCPUs (AMD EPYC, Intel Xeon).", "HSE06-D3(BJ) single point in our DFT code, with a search for lower electronic states, 2 runs (155 to 160 atoms): 21 to 23 s each on one H200.", "ωB97M-V single point in our DFT code, with a search for lower electronic states (160 atoms): 59 s on one H200.", "HSE06-D3(BJ) single point in our DFT code, with a search for lower electronic states (160 atoms): 680 s on 16 vCPUs (AMD EPYC).", "ωB97M-V single point in our DFT code, with a search for lower electronic states (160 atoms): 2,698 s on 16 vCPUs (AMD EPYC).", "HSE06-D3(BJ) single point in our DFT code, with a search for lower electronic states, 2 runs (155 to 160 atoms): 22 to 26 s each on one H100.", "ωB97M-V single point in our DFT code, with a search for lower electronic states, 3 runs (155 to 160 atoms): 62 to 65 s each on one H100.", "search for a molecule's low forms with the learned potential OrbMol-v2, 6 runs (2 to 5 atoms): 9 to 16 s each on 8 vCPUs (AMD EPYC, Intel Xeon).", "r²SCAN+rVV10 relaxation of a molecule in our DFT code, with the learned potential OrbMol-v2 choosing the steps, 6 runs (2 to 5 atoms): 12 to 30 s each on 16 vCPUs (AMD EPYC, Intel Xeon).", "r²SCAN+rVV10 single point of a molecule in our DFT code, with a search for lower electronic states, 6 runs (2 to 5 atoms): 32 to 110 s each on 8 vCPUs (AMD EPYC, AMD EPYC 9755).", "rev-vdW-DF2 single point of a molecule in our DFT code, with a search for lower electronic states, 6 runs (2 to 5 atoms): 18 to 56 s each on 8 vCPUs (AMD EPYC, AMD EPYC 9755).", "RPBE single point of a molecule in our DFT code, with a search for lower electronic states, 6 runs (2 to 5 atoms): 9 to 17 s each on 8 vCPUs (AMD EPYC, AMD EPYC 9755).", "HSE06-D3(BJ) single point of a molecule in our DFT code, with a search for lower electronic states, 2 runs (2 atoms): 19 to 23 s each on 8 vCPUs (AMD EPYC).", "ωB97M-V single point of a molecule in our DFT code, with a search for lower electronic states, 2 runs (2 atoms): 66 to 90 s each on 8 vCPUs (AMD EPYC).", "HSE06-D3(BJ) single point of a molecule in our DFT code, with a search for lower electronic states (5 atoms): 64 s on 16 vCPUs (AMD EPYC 9755).", "ωB97M-V single point of a molecule in our DFT code, with a search for lower electronic states (5 atoms): 149 s on 16 vCPUs (AMD EPYC 9755).", "HSE06-D3(BJ) single point of a molecule in our DFT code, with a search for lower electronic states, 3 runs (5 atoms): 11 to 17 s each on one H200.", "ωB97M-V single point of a molecule in our DFT code, with a search for lower electronic states, 3 runs (5 atoms): 14 to 20 s each on one H200.", "r²SCAN+rVV10 single point of the bulk crystal in our DFT code, with a search for lower electronic states (30 atoms): 18 s on 16 vCPUs (AMD EPYC).", "rev-vdW-DF2 single point of the bulk crystal in our DFT code, with a search for lower electronic states (30 atoms): 11 s on 16 vCPUs (AMD EPYC).", "RPBE single point of the bulk crystal in our DFT code, with a search for lower electronic states (30 atoms): 10 s on 16 vCPUs (AMD EPYC).", "HSE06-D3(BJ) single point of the bulk crystal in our DFT code, with a search for lower electronic states (30 atoms): 23 s on one H200.", "ωB97M-V single point of the bulk crystal in our DFT code, with a search for lower electronic states (30 atoms): 36 s on one H200."]}